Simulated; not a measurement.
{"formula": "ZrInSn2", "space_group": "P4/mmm", "property": "orbital make-up of the electronic states", "method": {"name": "r²SCAN, with Löwdin's projections of the states", "program": "our DFT code", "known_error": "In our tests on 61 crystals, our DFT code and VASP agreed within 0.05 eV on a centre and 1 point on a share nine times in ten, but another choice of orbitals often changes a share by 10 to 60% of itself, and typically moves a centre by 0.1 eV, or by 0.3 for an early metal's d and 0.7 for a metal's p."}, "notes": ["Our DFT code projects the states on free atoms' orbitals, made orthogonal by Löwdin's method, and our own script averages over energy, so counts and shares are approximate.", "A shell's centre is the mean energy of the middle 80% of its filled states, over all its element's atoms, and its marks are the means around their 10% and 90% points. Its count includes its share of the bonds, so a formally empty shell has one too.", "Energies are from the Fermi level, and states are counted down to −17 eV. A shell may have gaps between its marks, so its centre is a mean and needn't be a level. Weight in a distant band can pull a mark far out, and the centre too.", "Densities of states are of both spins, and are converged to about 5%, except beside narrow peaks and in dips. Those at the Fermi level are averaged over about 0.1 eV, so beside a steep edge they take in its tail.", "The rest of the states lies in shells that aren't named, such as most elements' outer s, or in no orbital, as between the atoms. Most metals' empty p shells aren't projected on, so their neighbours' counts and shares take in part of that weight.", "These states are calculated without spin–orbit coupling, which would split In 5p and Sn 5p.", "The remaining notes are on the crystal's structure and ground state.", "r²SCAN puts grey tin, the reference for Sn, about 0.1 eV per atom too far below white tin, the metal (against the real difference in Mehl et al., arXiv:2010.07168). So a metal's formation energy can be about 0.1 eV too high for each Sn atom, as our fit to measured intermetallics also finds, with a wide scatter. That changes its energy above the hull only where elemental Sn is a competing phase."], "structure": {"cell": {"a": 3.916, "c": 6.188}, "sites": [["Zr", "1a", 0, 0, 0], ["In", "1b", 0, 0, 0.5], ["Sn", "2h", 0.5, 0.5, 0.2398]], "relaxed_in": "r²SCAN", "starting_structure": "a calculated one from the Alexandria database"}, "values": {"filled_shells": {"Zr 4d": {"electrons_per_atom": 3.2, "centre_eV": -1.7, "lower_mark_eV": -5.6, "upper_mark_eV": -0.3}, "In 5s": {"electrons_per_atom": 1.3, "centre_eV": -4.97, "lower_mark_eV": -9.1, "upper_mark_eV": -1.5}, "In 5p": {"electrons_per_atom": 1.8, "centre_eV": -4.14, "lower_mark_eV": -9.1, "upper_mark_eV": -0.6}, "Sn 5s": {"electrons_per_atom": 1.4, "centre_eV": -7.13, "lower_mark_eV": -9.8, "upper_mark_eV": -2.3}, "Sn 5p": {"electrons_per_atom": 2.6, "centre_eV": -2.97, "lower_mark_eV": -7.2, "upper_mark_eV": -0.7}}, "states_at_the_fermi_level_per_eV_per_atom": 0.52, "mean_states_per_eV_per_atom_in_ranges_from_the_fermi_level": {"−1.5 to 0 eV": 0.65, "−0.3 to 0 eV": 0.58, "0 to 0.3 eV": 0.47, "0 to 1.5 eV": 0.49}, "shares_at_the_fermi_level_percent": {"Zr 4d": 46, "Sn 5p": 28, "In 5p": 13, "Sn 5s": 7, "In 5s": 2, "the rest": 3}, "states_at_the_fermi_level_per_eV_per_atom_of_its_element": {"Zr 4d": 0.97, "In 5s": 0.046, "In 5p": 0.27, "Sn 5s": 0.077, "Sn 5p": 0.29}}, "ground_state": {"method": "r²SCAN", "program": "our DFT code", "energy_above_hull_meV_per_atom": 103, "magnetic_order": "none"}, "notes_on_the_results": {"notes": ["Within 1.5 eV of the Fermi level the density of states, per eV and atom and averaged over about 0.1 eV, is highest (0.84) at −0.85 eV. It stays above half of that from −2.98 to +0.42 eV, which reaches beyond those 1.5 eV. Within 1.5 eV of the Fermi level it is lowest (0.35) at +0.70 eV."]}, "run_times": {"this_property": ["Our DFT code, r²SCAN single point with density of states (4 atoms, 486 k-points, 3,179-point k-mesh for the density of states): 35 s on 4 vCPUs (Intel Xeon)."]}}